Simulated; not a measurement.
{"formula": "Sr2MnCrO6", "space_group": "Fm-3m", "property": "optical response and colour of a metal", "method": {"name": "r²SCAN+U (U = 1.7 eV on Mn and 1 eV on Cr)", "program": "dft", "known_error": "In our tests on 21 metals, its reflectance near 633 nm missed the measured one by 4 percentage points in the median, but by 19 to 28 in copper, TiN and AuAl₂, and in an earlier test by 38 in VN."}, "notes": ["The spectrum is that of independent particles, without local fields or spin–orbit coupling. The free electrons' damping isn't calculated, but taken as 0.1 eV. The transitions between bands are smeared by 0.1 eV, and their lifetimes, which would smooth peaks and dips, are left out.", "A reflectance is a flat surface's at normal incidence, and the colour is that of its mirror reflection in daylight. They and ε are means over polarisations. The film is free-standing and has that mean ε, and the sunlight is AM1.5G. The sphere is far smaller than the wavelength, and a value for a range is a mean over photon energy.", "These are the figures of the magnetic order that is given, and can change much with that order. The plasma energy and colour can be far off if the moments are false. Its magnetic order, with its orbitals, has less symmetry than the structure, and so adds to any difference between polarisations. Domains, or warmth, would average that part out.", "The lowest plasmon is taken as the first energy at which ε₁ rises through zero with an ε₂ under 2, or under 5 if that zero is sharp. The strongest peak of energy loss can lie far higher.", "The remaining notes are on the crystal's structure and ground state.", "r²SCAN+U can choose the wrong magnetic order, or give one to a crystal that really has none."], "caution": "The crystal's structure or ground state is in some doubt; see the notes after the results.", "structure": {"cell": {"a": 7.617}, "sites": [["Sr", "8c", 0.25, 0.25, 0.25], ["Mn", "4a", 0, 0, 0], ["Cr", "4b", 0.5, 0.5, 0.5], ["O", "24e", 0.2487, 0, 0]], "relaxed_in": "r²SCAN+U (U = 1.7 eV on Mn and 1 eV on Cr)", "starting_structure": "a calculated one from the Alexandria database"}, "values": {"unscreened_plasma_energy_of_free_electrons_eV": 1.64, "polarisation_of_plasmon_and_onset": "in the direction in which the crystal conducts best", "lowest_plasmon_eV": 0.79, "interband_onset_eV": null, "width_of_clear_window_above_plasmon_eV": 0.41, "reflectance_percent": {"450 nm": 28, "550 nm": 24, "633 nm": 25, "650 nm": 25}, "permittivity_at_633_nm": {"ε1": 8.4, "ε2": 2.8}, "interband_ε2": {"0.5 eV": 7.9, "0.75 eV": 1.5, "1 eV": 0.57, "1.25 eV": 0.98, "1.5 eV": 0.96, "2 eV": 3.2, "3 eV": 6.3, "5 eV": 4.9}, "colour_CIELAB": {"L*": 57, "a*": 1, "b*": -5, "C*": 5}, "sunlight_absorbed_by_an_opaque_piece_percent": 77, "daylight_through_a_10_nm_film_percent": 64, "width_of_hyperbolic_range_eV": null, "absorption_of_a_small_sphere_in_water_um2_per_um3": {"400 to 700 nm": 9.2, "700 to 1350 nm": 1.9}, "mean_interband_ε2_from_800_to_2500_nm": 1.7}, "ground_state": {"method": "r²SCAN+U", "program": "dft", "energy_above_hull_meV_per_atom": 37, "magnetic_order": "ferrimagnetic"}, "notes_on_the_results": {"notes": ["The free electrons' plasma energy is 1.64 eV (1.7 at 35° from a, 1.7 at 45° from b and 1.4 at 55° from c). The plasmon is given for light polarised in the direction in which the crystal conducts best. With the transitions between bands, the lowest plasmon lies at 0.79 eV, where that polarisation's ε₁ rises through zero and ε₂, with the free electrons' part, is 1.4.", "Up to 8 eV, the mean ε₂ of the transitions between bands has local peaks of 6.3 at 2.9 eV and 7.0 at 4.4 eV. For light polarised in the direction in which the crystal conducts best, the ε₂ of the transitions between bands is already over 1 at 0.3 eV, the lowest energy that is looked at, so no onset is given. But it falls under 1 higher up. Counting only energies below 5 eV, it stays there longest from 0.77 eV, and that stretch ends at 1.21 eV. It stays under 1 from the plasmon up to 1.21 eV, which is a clear window of 0.41 eV.", "Between 0.5 and 5 eV, a small sphere of it in water absorbs with its most prominent peak at 0.70 eV, where its cross-section for each volume is 24 μm² per μm³ and ε is −2.4 + 2.4i for the polarisation that absorbs most. By 5 eV that cross-section has risen further, to 56. The sphere's plasmon needs ε₁ near −3.5 and a small ε₂.", "The order of its spins splits polarisations that the structure makes alike, so its contrast between polarisations and any hyperbolic range may owe something to that order, and aren't given as values.", "The remaining notes are on the crystal's structure and ground state.", "The crystal's relaxation began in space group C2/m with 10 atoms in the primitive cell, and ended within 0.03 Å of the higher symmetry of space group Fm-3m.", "The crystal comes out as a metal with its U, which suits insulators: a U favours moments, and an order of charges or orbitals that would open a gap can be missed."]}, "run_times": {"this_property": ["r²SCAN+U single point with independent-particle optics (10 atoms, 9×9×9 k-mesh, 57 empty bands, k·p interpolation between the k-points, spin-polarised): 36 min on 16 vCPUs (Intel Xeon)."]}}